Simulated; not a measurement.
{"formula": "Ti6VAl3", "space_group": "P2_1/m", "property": "orbital make-up of the electronic states", "method": {"name": "r²SCAN, with Löwdin's projections of the states", "program": "our DFT code", "known_error": "In our tests on 61 crystals, our DFT code and VASP agreed within 0.05 eV on a centre and 1 point on a share nine times in ten, but another choice of orbitals often changes a share by 10 to 60% of itself, and typically moves a centre by 0.1 eV, or by 0.3 for an early metal's d and 0.7 for a metal's p."}, "notes": ["Our DFT code projects the states on free atoms' orbitals, made orthogonal by Löwdin's method, and our own script averages over energy, so counts and shares are approximate.", "A shell's centre is the mean energy of the middle 80% of its filled states, over all its element's atoms, and its marks are the means around their 10% and 90% points. Its count includes its share of the bonds, so a formally empty shell has one too.", "Energies are from the Fermi level, and states are counted down to −17 eV. A shell may have gaps between its marks, so its centre is a mean and needn't be a level. Weight in a distant band can pull a mark far out, and the centre too.", "Densities of states are of both spins, and are converged to about 5%, except beside narrow peaks and in dips. Those at the Fermi level are averaged over about 0.1 eV, so beside a steep edge they take in its tail.", "The rest of the states lies in shells that aren't named, such as most elements' outer s, or in no orbital, as between the atoms. Most metals' empty p shells aren't projected on, so their neighbours' counts and shares take in part of that weight.", "The remaining notes are on the crystal's structure and ground state.", "r²SCAN can give a metal moments that are too large, or that the real one lacks, and can choose the wrong order."], "structure": {"cell": {"a": 7.721, "b": 4.604, "c": 9.889, "beta": 111.19}, "sites": [["Ti", "2e", 0.0435, 0.25, 0.4254], ["Ti", "2e", 0.2528, 0.25, 0.0213], ["Ti", "2e", 0.3545, 0.25, 0.3256], ["Ti", "2e", 0.423, 0.25, 0.6211], ["Ti", "2e", 0.6493, 0.25, 0.2206], ["Ti", "2e", 0.8432, 0.25, 0.8291], ["V", "2e", 0.5448, 0.25, 0.9109], ["Al", "2e", 0.1326, 0.25, 0.7257], ["Al", "2e", 0.735, 0.25, 0.5305], ["Al", "2e", 0.9449, 0.25, 0.125]], "relaxed_in": "r²SCAN", "starting_structure": "a calculated one from the Alexandria database"}, "values": {"filled_shells": {"Ti 3d": {"electrons_per_atom": 3.0, "centre_eV": -1.37, "lower_mark_eV": -3.3, "upper_mark_eV": -0.3}, "V 3d": {"electrons_per_atom": 3.8, "centre_eV": -1.62, "lower_mark_eV": -2.7, "upper_mark_eV": -0.7}, "Al 3p": {"electrons_per_atom": 2.5, "centre_eV": -2.64, "lower_mark_eV": -5.5, "upper_mark_eV": -0.8}}, "states_at_the_fermi_level_per_eV_per_atom": 0.69, "mean_states_per_eV_per_atom_in_ranges_from_the_fermi_level": {"−1.5 to 0 eV": 1.02, "−0.3 to 0 eV": 0.68, "0 to 0.3 eV": 0.74, "0 to 1.5 eV": 1.01}, "shares_at_the_fermi_level_percent": {"Ti 3d": 76, "Al 3p": 9, "V 3d": 7, "the rest": 8}, "states_at_the_fermi_level_per_eV_per_atom_of_its_element": {"Ti 3d": 0.88, "V 3d": 0.5, "Al 3p": 0.2}}, "ground_state": {"method": "r²SCAN", "program": "our DFT code", "energy_above_hull_meV_per_atom": 37, "magnetic_order": "antiferromagnetic"}, "notes_on_the_results": {"notes": ["Within 1.5 eV of the Fermi level the density of states, per eV and atom and averaged over about 0.1 eV, is highest (1.42) at −1.40 eV. It stays above half of that from −2.38 to −0.23 eV, which reaches beyond those 1.5 eV. Within 1.5 eV of the Fermi level it is lowest (0.65) at −0.15 eV."]}, "run_times": {"this_property": ["Our DFT code, r²SCAN single point with density of states (40 atoms, 96 k-points, 490-point k-mesh for the density of states, spin-polarised): 6.8 min on 16 vCPUs (AMD EPYC)."]}}